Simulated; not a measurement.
{"formula": "CdSeO3", "space_group": "Pnma", "property": "band gap", "method": {"name": "HSE06, without phonons or spin–orbit coupling, but for the values that name the coupling", "program": "dft"}, "notes": ["HSE06's band edges were sought on its k-mesh, at points where the ground state's bands lie at or near their edges, and where its own levels pointed to a narrower gap. So a place that symmetry doesn't fix is usually taken from those bands, and is only rough.", "Coordinates of k are in the reciprocal axes of the conventional cell."], "structure": {"cell": {"a": 6.325, "b": 8.119, "c": 5.306}, "sites": [["Cd", "4a", 0, 0, 0], ["Se", "4c", 0.0293, 0.25, 0.4831], ["O", "4c", 0.0893, 0.25, 0.7971], ["O", "8d", 0.175, 0.0872, 0.3693]], "relaxed_in": "r²SCAN", "starting_structure": "a measured one from the Crystallography Open Database"}, "values": {"band_gap_eV": 4.7, "gap_type": "indirect", "valence_top_at": "zone-boundary point k = (0, 0.5, 0)", "conduction_bottom_at": "near k = (0.2, 0, 0)", "least_direct_gap_eV": 4.84, "least_direct_gap_at": "near k = (0.2, 0, 0)", "band_gap_with_spin_orbit_eV": 4.69}, "ground_state": {"method": "r²SCAN", "program": "dft", "energy_above_hull_meV_per_atom": 0, "band_gap_eV": 3.79, "magnetic_order": "none"}, "notes_on_the_results": {"notes": ["The gap with spin–orbit coupling is HSE06's, less the 0.01 eV that the coupling takes from the gap in r²SCAN on this structure."], "on_the_method": {"known_error": "In our tests on crystals other than halides to which it gave 4 to 6 eV, HSE06 missed 14 measured band gaps by 0.4 eV on average, nearly always too narrow, and 28 edges of absorption by as much, either way."}}, "run_times": {"this_property": ["HSE06 single point with band energies (20 atoms, 24 k-points, bands at 8 k-points): 34 s on 16 vCPUs (AMD EPYC).", "r²SCAN+SOC single point with band energies (20 atoms, 36 k-points, with a search for the band edges over many further k-points): 17 s on 16 vCPUs (AMD EPYC).", "Together these used 14 vCPU-minutes.", "Of these, the runs added for a study of the band edges with spin–orbit coupling (methods run: r²SCAN+SOC) used 4.5 vCPU-minutes.", "A calculation may also rest on runs that weren't added for it."]}}